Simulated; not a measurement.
{"formula": "Co2Ge3S3", "space_group": "R-3", "property": "effective masses", "method": {"name": "r²SCAN without spin–orbit coupling or phonons, as the bare bands' conductivity masses, averaged over each edge's carriers at 300 K", "program": "The DFT code and BoltzTraP2 26.3.1", "known_error": "We have no test on the edges of a gap that may lie between d levels, whose masses depend strongly on the functional."}, "notes": ["A carrier's mass is the harmonic mean over directions.", "The distance to the next band is the least at one k-point, among the states within 0.1 eV of the edge.", "Coordinates of k are in the reciprocal axes of the conventional cell."], "caution": "Some of these results are doubtful; see the notes after them.", "structure": {"cell": {"a": 11.304, "c": 13.877}, "sites": [["Co", "6c", 0, 0, 0.2447], ["Co", "18f", 0.0004, 0.4981, 0.7563], ["Ge", "18f", 0.0109, 0.8376, 0.3396], ["Ge", "18f", 0.0602, 0.4557, 0.6057], ["S", "18f", 0.0189, 0.8381, 0.8345], ["S", "18f", 0.0538, 0.4529, 0.1002]], "relaxed_in": "r²SCAN", "starting_structure": "a calculated one from the Materials Project"}, "values": {"electron_mass_mₑ": 1.8, "electron_masses_by_direction_mₑ": {"in the ab plane": 1.8, "along c": 1.7}, "electron_density_of_states_mass_mₑ": 5.0, "effective_density_of_conduction_states_at_300_K_per_cm3": 2.8e+20, "conduction_bottom_at": "near k = (0.22, 0.15, 0.51)", "distance_to_the_next_conduction_band_eV": 0.02, "hole_mass_mₑ": 0.3, "hole_masses_by_direction_mₑ": {"in the ab plane": 0.31, "along c": 0.28}, "hole_density_of_states_mass_mₑ": 0.28, "effective_density_of_valence_states_at_300_K_per_cm3": 3.8e+18, "valence_top_at": "Γ", "distance_to_the_next_valence_band_eV": 0.68}, "ground_state": {"method": "r²SCAN", "program": "dft", "energy_above_hull_meV_per_atom": 0, "magnetic_order": "none"}, "notes_on_the_results": {"notes": ["HSE06 puts the conduction bottom at zone-boundary point k = (0, 0, 1.5), so the electrons' masses may differ from these.", "The remaining notes are on the crystal's structure and ground state.", "At its size, the gap in r²SCAN is typically 20 to 40% too narrow, by our tests, and can be under half the real one."]}, "run_times": {"this_property": ["r²SCAN single point with band energies, 7 runs (32 atoms, 54 k-points): from 11 s (bands at 1 k-point) to 97 s (bands at 320 k-points) on 16 vCPUs, summing to 6.7 min.", "BoltzTraP2, band interpolation and Boltzmann transport (32 atoms, 11 bands, 560 irreducible k-points): 11 s on 4 vCPUs (Intel Xeon).", "Together these used 1.8 vCPU-hours."]}}